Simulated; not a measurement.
{"formula": "CsRuP2O7", "space_group": "C2", "property": "magnetic ground state among collinear orders", "method": {"name": "r²SCAN", "program": "dft", "known_error": "On insulators without a U in our tests, it told rightly whether a magnet has a net moment or is an antiferromagnet in 124 of 135, missed measured ordered moments by 0.4 μB on average, and gave an order to 9 of 22 that really have none. Its competing phases and elements may have used any of our builds. Put on one zero, their energies agreed within 0.13 meV per atom in nine of ten, but about one magnetic run in fifty ended in another state."}, "notes": ["The moments are spins alone, and a site's is that within a sphere whose radius is about 0.4 of its atom's shortest bond. That holds only a third to three quarters of a 4d or 5d ion's spin.", "A label such as O3 counts that element's sites, in the structure's order."], "caution": "Some of these results are doubtful; see the notes after them.", "values": {"magnetic_order": "ferromagnetic", "kind_of_order_is_decided_in_this_method": false, "net_moment_μB_per_formula_unit": 1.0, "magnetisation_T": 0.061, "site_moments_μB": {"Ru": 0.63, "O3": 0.04}, "list_of_orders": [{"order": "spins opposed in none of the Ru–Ru pairs at 5.54 Å and all at 6.28 Å", "energy_meV_per_magnetic_atom": 0.0}, {"order": "parallel spins", "energy_meV_per_magnetic_atom": 0}, {"order": "spins opposed in half of the Ru–Ru pairs at 5.54 Å and none at 6.28 Å", "energy_meV_per_magnetic_atom": 0.5}, {"order": "spins opposed in half of the Ru–Ru pairs at 5.54 Å and all at 6.28 Å", "energy_meV_per_magnetic_atom": 0.5}, {"order": "spins opposed in all of the Ru–Ru pairs at 5.54 Å and all at 6.28 Å", "energy_meV_per_magnetic_atom": 1.1}]}, "structure": {"cell": {"a": 7.244, "b": 8.394, "c": 6.282, "beta": 90.9}, "sites": [["Cs", "2a", 0, 0, 0], ["Ru", "2b", 0, 0.6549, 0.5], ["P", "4c", 0.1934, 0.3144, 0.5679], ["O", "2b", 0, 0.2326, 0.5], ["O", "4c", 0.1504, 0.4781, 0.6541], ["O", "4c", 0.1786, 0.8148, 0.6275], ["O", "4c", 0.2152, 0.7002, 0.2739]], "relaxed_in": "r²SCAN", "starting_structure": "a calculated one from the Open Quantum Materials Database"}, "ground_state": {"method": "r²SCAN", "program": "dft", "energy_above_hull_meV_per_atom": 53}, "notes_on_the_results": {"notes": ["By their coarse meshes of k-points, the list's energies can be several meV off.", "The magnetic order is undecided, since the lowest states are too close to rank with confidence. One of them has opposed spins and no net moment, and the values are for another.", "This is the lowest state found from seven collinear starts. The list's distances and energies, per Ru, are from rougher runs with fewer k-points, on the structure relaxed from parallel spins. With the full k-points, and relaxed only where that promised a gain, the best other state lies within 0.1 meV per Ru of it. In the rougher runs, an opposed order at +1.1 meV per Ru has a gap in r²SCAN that is 0.12 eV wider than parallel spins'. The list leaves out further states, from +1.1 up.", "Without a U, the gap in r²SCAN of a compound with moments on an open d shell can be several times too narrow.", "The ground state leaves out spin–orbit coupling, which is strong on Ru, and can change or remove the moments, and with them the order and any gap."]}}